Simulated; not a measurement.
{"formula": "SrGeO3", "space_group": "P-1", "property": "elastic stiffness", "method": {"name": "r²SCAN, from the stresses under strains of about 1% with the atoms relaxed, at 0 K", "program": "dft", "known_error": "In our tests of r²SCAN on semiconductors and insulators without moments, the bulk modulus was typically 6% from the measured one (167 crystals), and the shear modulus 4%, mostly too high (57)."}, "notes": ["The constants are the independent ones, in Voigt's notation, with x along a and y in the plane of a and b.", "The first three moduli are a polycrystal's, as Hill's means of Reuss's and Voigt's bounds, and they give the sound speeds and the Debye temperature. The hydrostatic bulk modulus is a single crystal's, in the limit of zero pressure. The minimum conductivity is Cahill's estimate of what vibrations alone would carry in the same solid fully disordered, at high temperature, and isn't the crystal's.", "An elastically stable crystal can still have unstable vibrations.", "The remaining notes are on the crystal's structure and ground state.", "The gap in r²SCAN is typically 20 to 30% too narrow, by our tests."], "caution": "Some of these results are doubtful; see the notes after them.", "values": {"bulk_modulus_GPa": 72.3, "shear_modulus_GPa": 26.7, "young_modulus_GPa": 71.2, "poisson_ratio": 0.34, "elastically_stable": true, "elastic_constants_GPa": {"C11": 135, "C12": 39.8, "C13": 51.9, "C22": 138, "C23": 49.9, "C33": 101, "C44": 32.4, "C55": 43.8, "C66": 10.7, "C14": 3.2, "C15": 0.0, "C16": -1.7, "C24": -13.9, "C25": -0.2, "C26": -3.0, "C34": -1.5, "C35": 2.2, "C36": 0.5, "C45": 2.0, "C46": -1.3, "C56": 10.3}, "density_g_per_cm3": 4.59, "hydrostatic_bulk_modulus_GPa": 71.6, "bulk_modulus_bounds_GPa": [71.6, 73.1], "shear_modulus_bounds_GPa": [20.4, 32.9], "universal_anisotropy_index": 3.1, "bulk_over_shear_modulus": 2.71, "young_moduli_along_x_y_z_GPa": [105, 105, 71.5], "linear_compressibilities_along_x_y_z_per_TPa": [3.91, 4.26, 5.81], "longitudinal_sound_speed_km_per_s": 4.85, "transverse_sound_speed_km_per_s": 2.41, "mean_sound_speed_km_per_s": 2.71, "debye_temperature_K": 326, "minimum_lattice_thermal_conductivity_W_per_m_K": 0.88}, "measured": ["Measured on SrGeO3 (Pm-3m): bulk modulus 194 GPa (powder X-ray diffraction in a diamond anvil cell).", "Measured on SrGeO3 (Pm-3m): bulk modulus 203 GPa (powder, synchrotron X-ray diffraction at 22-55 GPa).", "Measured: density 4.47 g/cm³ (triclinic, direct density measurement)."], "structure": {"cell": {"a": 8.664, "b": 9.956, "c": 11.178, "alpha": 73.93, "beta": 89.95, "gamma": 77.87}, "sites": [["Sr", "2i", 0.0681, 0.1484, 0.1562], ["Sr", "2i", 0.1011, 0.1488, 0.5155], ["Sr", "2i", 0.2483, 0.4979, 0.0105], ["Sr", "2i", 0.2486, 0.5023, 0.5087], ["Sr", "2i", 0.4153, 0.8501, 0.3371], ["Sr", "2i", 0.4237, 0.8425, 0.9858], ["Ge", "2i", 0.0032, 0.4952, 0.7507], ["Ge", "2i", 0.1056, 0.7909, 0.2165], ["Ge", "2i", 0.2406, 0.2034, 0.861], ["Ge", "2i", 0.2546, 0.7949, 0.7108], ["Ge", "2i", 0.4, 0.2037, 0.359], ["Ge", "2i", 0.4972, 0.5068, 0.7487], ["O", "2i", 0.0037, 0.5866, 0.86], ["O", "2i", 0.0426, 0.4141, 0.4035], ["O", "2i", 0.0774, 0.8963, 0.635], ["O", "2i", 0.0903, 0.1094, 0.8434], ["O", "2i", 0.1234, 0.6265, 0.178], ["O", "2i", 0.1308, 0.7631, 0.3757], ["O", "2i", 0.1849, 0.3684, 0.7403], ["O", "2i", 0.2308, 0.8965, 0.1409], ["O", "2i", 0.2436, 0.76, 0.8708], ["O", "2i", 0.2507, 0.2393, 0.0035], ["O", "2i", 0.2732, 0.1024, 0.3294], ["O", "2i", 0.3148, 0.6288, 0.6745], ["O", "2i", 0.3675, 0.2398, 0.5009], ["O", "2i", 0.3836, 0.3672, 0.2382], ["O", "2i", 0.4015, 0.8937, 0.6467], ["O", "2i", 0.42, 0.0971, 0.8444], ["O", "2i", 0.4539, 0.5865, 0.3588], ["O", "2i", 0.4949, 0.4154, 0.903]], "relaxed_in": "r²SCAN", "starting_structure": "a measured one from the Crystallography Open Database"}, "ground_state": {"method": "r²SCAN", "program": "dft", "energy_above_hull_meV_per_atom": 0, "magnetic_order": "none"}, "notes_on_the_results": {"notes": ["The crystal is so anisotropic that its polycrystal's shear modulus, and what follows from that, is only a rough guide."]}, "run_times": {"this_property": ["r²SCAN relaxation in a fixed cell for the elastic constants, 11 runs (60 atoms, 24 k-points): from 50 s (5 steps) to 4.3 min (6 steps) on 16 vCPUs, summing to 18 min.", "r²SCAN relaxation in a fixed cell for the elastic constants, 2 runs (60 atoms, 24 k-points): 4 s (3 steps) and 5 s (5 steps) on one H100 GPU.", "Together these used 4.8 vCPU-hours and 9 s of an H100."]}}